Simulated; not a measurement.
{"formula": "Sr4Rh2CuZn", "space_group": "P-6m2", "property": "optical response and colour of a metal", "method": {"name": "r²SCAN+rVV10", "program": "dft", "known_error": "In our tests on 21 metals, its reflectance near 633 nm missed the measured one by 4 percentage points in the median, but by 19 to 28 in copper, TiN and AuAl₂, and in an earlier test by 38 in VN."}, "notes": ["The spectrum is that of independent particles, without local fields or spin–orbit coupling. The free electrons' damping isn't calculated, but taken as 0.1 eV. The transitions between bands are smeared by 0.1 eV, and their lifetimes, which would smooth peaks and dips, are left out.", "A reflectance is a flat surface's at normal incidence, and the colour is that of its mirror reflection in daylight. They and ε are means over polarisations. The film is free-standing and has that mean ε, and the sunlight is AM1.5G. The sphere is far smaller than the wavelength, and a value for a range is a mean over photon energy.", "Local fields would change ε most for light polarised perpendicular to its layers.", "The lowest plasmon is taken as the first energy at which ε₁ rises through zero with an ε₂ under 2, or under 5 if that zero is sharp. The strongest peak of energy loss can lie far higher."], "structure": {"cell": {"a": 4.279, "c": 15.794}, "sites": [["Sr", "2g", 0, 0, 0.3713], ["Sr", "2h", "1/3", "2/3", 0.1233], ["Rh", "1e", "2/3", "1/3", 0], ["Rh", "1f", "2/3", "1/3", 0.5], ["Cu", "1a", 0, 0, 0], ["Zn", "1d", "1/3", "2/3", 0.5]], "relaxed_in": "r²SCAN+rVV10", "starting_structure": "a calculated one from the Open Quantum Materials Database"}, "values": {"unscreened_plasma_energy_of_free_electrons_eV": 2.93, "least_unscreened_plasma_energy_over_polarisations_eV": 2.72, "polarisation_of_plasmon_and_onset": "across c", "lowest_plasmon_eV": 5.92, "interband_onset_eV": null, "reflectance_percent": {"450 nm": 45, "550 nm": 51, "633 nm": 46, "650 nm": 45}, "permittivity_at_633_nm": {"ε1": -0.76, "ε2": 12}, "interband_ε2": {"0.5 eV": 68, "0.75 eV": 28, "1 eV": 18, "1.25 eV": 13, "1.5 eV": 9.9, "2 eV": 12, "3 eV": 6.5, "5 eV": 2.1}, "plasmonic_quality_−ε1/ε2_at_633_nm": 0.06, "colour_CIELAB": {"L*": 75, "a*": -3, "b*": 3, "C*": 5}, "sunlight_absorbed_by_an_opaque_piece_percent": 46, "daylight_through_a_10_nm_film_percent": 37, "width_of_hyperbolic_range_eV": 0.0, "absorption_of_a_small_sphere_in_water_um2_per_um3": {"400 to 700 nm": 27, "700 to 1350 nm": 11}, "mean_interband_ε2_from_800_to_2500_nm": 24}, "ground_state": {"method": "r²SCAN+rVV10", "program": "dft", "energy_above_hull_meV_per_atom": 3, "magnetic_order": "none"}, "notes_on_the_results": {"notes": ["The free electrons' plasma energy is 2.93 eV (3.0 across c and 2.7 along c). The plasmon is given for light polarised across c, where the crystal conducts best. That polarisation's ε₁ first rises through zero at 1.57 eV, but with an ε₂ of 13 that is too damped to count as a plasmon. The lowest zero that is sharp, or has little loss, is the plasmon at 5.92 eV. By axis, the lowest plasmons are: 5.92 eV (a zero at 1.57 eV is too damped) across c and 4.51 eV (a zero at 1.77 eV is too damped) along c.", "Up to 8 eV, the mean ε₂ of the transitions between bands has a local peak of 2.3 at 5.9 eV. For light polarised across c, the ε₂ of the transitions between bands is already over 1 at 0.3 eV, the lowest energy that is looked at, so no onset is given. A clear window, in which it stays under 1 just above the plasmon, is looked for only where the plasmon lies under 5 eV.", "At 633 nm, by axis, ε is −1.8 + 14i across c and 1.3 + 8.3i along c. Depending on the polarisation, it reflects 51% across c and 36% along c, a contrast of 14 points by the unrounded values.", "Between 0.5 and 5 eV, a small sphere of it in water absorbs with its most prominent peak at 4.40 eV, where its cross-section for each volume is 131 μm² per μm³ and ε is −2.4 + 2.6i for the polarisation that absorbs most. The sphere's plasmon needs ε₁ near −3.5 and a small ε₂.", "From 4.52 eV to 5.91 eV, ε₁ is negative for one polarisation and positive for another, and that is the widest of several such stretches. But to count as hyperbolic it has to be larger in size than ε₂ in both, and no such range is 0.05 eV wide. Within that stretch it comes nearest at 5.41 eV, where ε is −0.52 + 1.4i across c and 1.0 + 2.8i along c."]}, "run_times": {"this_property": ["r²SCAN+rVV10 single point with independent-particle optics (8 atoms, 300 k-points, 98 empty bands, k·p interpolation between the k-points): 31 min on 4 vCPUs (AMD EPYC)."]}}